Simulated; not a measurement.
{"formula": "AgTe2O6", "space_group": "P-31m", "property": "relaxed structure and formation energy", "method": {"name": "r²SCAN", "program": "our DFT code", "known_error": "On oxides and halides in our tests, it missed measured formation enthalpies by 0.07 eV per atom and volumes by 1% on average. Its competing phases and elements may have used any of our builds. Put on one zero, their energies agreed within 0.13 meV per atom in nine of ten, but about one magnetic run in fifty ended in another state."}, "notes": ["A learned potential took the relaxation's first steps, and DFT finished it. No distortion of lower symmetry was looked for, except any that an order of spins or orbitals brings, so the crystal may be unstable against one.", "The values with spin–orbit coupling rest on a further run, with no atom moved. All the others leave it out. In our tests on six compounds, our DFT code and VASP differed by 0.01 eV per atom on average in the coupling's effect on the formation energy.", "The hull is built from a list of measured and predicted phases of these elements, in the same method. Most of those were relaxed by a learned potential and then loosely by DFT, which in a few left the potential's cell as it was.", "In our tests the cohesive energies of 22 transition metals missed by 0.4 eV per atom on average, and a compound carries its elements' errors in proportion.", "The states at the Fermi level are averaged over about 0.1 eV.", "The formation energy is relative to fcc Ag, trigonal Te and O₂ molecules.", "Our list of phases has no other structure of this formula, so none was compared."], "structure": {"cell": {"a": 5.396, "c": 5.09}, "sites": [["Ag", "1a", 0, 0, 0], ["Te", "2d", "1/3", "2/3", 0.5], ["O", "6k", 0.3781, 0, 0.2886]], "relaxed_in": "r²SCAN", "before_relaxation": {"source": "a calculated one from the Alexandria database", "space_group": "P-31m", "cell": {"a": 5.448, "c": 5.222}, "sites": [["Ag", "1a", 0, 0, 0], ["Te", "2d", "1/3", "2/3", 0.5], ["O", "6k", 0.3774, 0, 0.2898]]}}, "values": {"formation_energy_eV_per_atom": -0.771, "energy_above_hull_meV_per_atom": 90, "cohesive_energy_eV_per_atom": 3.49, "band_gap_eV": 0.0, "states_at_fermi_level_per_eV_per_atom": 0.16, "unenhanced_sommerfeld_coefficient_mJ_per_K2_per_mol_of_atoms": 0.38, "density_g_per_cm3": 5.94, "volume_Å3_per_atom": 14.26, "magnetic_order": "none", "formation_energy_with_spin_orbit_eV_per_atom": -0.754, "band_gap_with_spin_orbit_eV": 0.0, "states_at_fermi_level_with_spin_orbit_per_eV_per_atom": 0.16, "dimensions_of_bonding": 3, "is_polar": false, "nearest_neighbours_Å": {"Te–O": 2.0, "Ag–O": 2.51}, "neighbours": {"Ag": "6 O at 2.51 Å [AgO₆ octahedron]", "Te": "6 O at 2.00 Å [TeO₆ octahedron, angles 78 to 95°]", "O": "2 Te at 2.00 Å (102° apart) and 1 Ag at 2.51 Å"}, "lowest_mixture_of_other_formulas": [{"formula": "Ag2Te2O7", "space_group": "Imma", "share_of_atoms": 0.611, "formation_energy_eV_per_atom": -0.772, "structure_is_from": "the Materials Project"}, {"formula": "Te2O5", "space_group": "P2_1", "share_of_atoms": 0.389, "formation_energy_eV_per_atom": -1.001, "structure_is_from": "the Materials Project"}], "energy_above_that_mixture_meV_per_atom": 90}, "notes_on_the_results": {"notes": ["Through its 6 O, Ag shares corners with 12 Te. Through its 6 O, Te shares edges with 3 Te, and corners with 6 Ag.", "The relaxed crystal is itself among the listed phases, one from Alexandria.", "No lower state came from starting with parallel spins."]}, "run_times": {"relaxation_and_ground_state": ["The learned potential PET-MAD, first guess at the structure, which DFT may not use (9 atoms): 16 s on 4 vCPUs (AMD EPYC).", "Our DFT code, r²SCAN single point, 5 runs (9 atoms): from 5 s (150 k-points, light settings) to 12 s (810 k-points) on 4 vCPUs (AMD EPYC), summing to 39 s.", "Our DFT code, r²SCAN relaxation (9 atoms, 392 k-points, 6 steps): 10 s on 16 vCPUs (AMD EPYC).", "Our DFT code, r²SCAN single point with band energies (9 atoms, 8×8×8 k-mesh, bands at 216 k-points): 7 s on 16 vCPUs (AMD EPYC).", "Our DFT code, r²SCAN single point with density of states (9 atoms, 150 k-points, 1,200-point k-mesh for the density of states): 14 s on 4 vCPUs (AMD EPYC).", "Our DFT code, r²SCAN+SOC single point with density of states (9 atoms, 150 k-points, 1,200-point k-mesh for the density of states): 16 s on 16 vCPUs (AMD EPYC).", "Together these used 13 vCPU-minutes."]}}